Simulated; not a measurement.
{"formula": "Y6MgSi2Se14", "space_group": "P3", "property": "refractive index and optical absorption", "method": {"name": "r²SCAN by independent particles, moved to HSE06's gap, without excitons, local fields, phonons or spin–orbit coupling", "program": "dft", "known_error": "In our tests on 54 crystals with direct gaps over 1.2 eV, it missed the refractive index measured below the gap by 3% on average, while Abbe numbers were about a quarter too high, and absorption near the edge was often only half the measured."}, "notes": ["The onsets share the error of HSE06's gap. In our tests on 150 semiconductors to which it gave 1 to 4 eV, HSE06 missed the measured gap by 0.3 eV on average, and was up to about 1 eV too narrow in ionic ones.", "The remaining notes are on the crystal's structure and ground state.", "The gap in r²SCAN is typically 20 to 30% too narrow, by our tests."], "caution": "Some of these results are doubtful; see the notes after them.", "values": {"refractive_index_at_long_wavelengths": 2.69, "electronic_permittivity": 7.26, "refractive_index_at_589_nm": 2.9, "refractive_index_at_589_nm_by_polarisation": {"across c": 2.89, "along c": 2.92}, "birefringence_at_long_wavelengths": 0.023, "birefringence_at_589_nm": 0.025, "abbe_number": 10, "onset_of_direct_absorption_at_1_per_μm_eV": 3.02, "onset_above_band_gap_eV": 0.28, "onset_of_direct_absorption_at_10_per_μm_eV": 3.38, "direct_absorption_at_589_nm_per_μm": 0, "efficiency_of_an_ideal_solar_cell_0.5_μm_thick_by_direct_absorption_percent": 4.3}, "structure": {"cell": {"a": 10.277, "c": 6.047}, "sites": [["Y", "3d", 0.137, 0.3578, 0], ["Y", "3d", 0.3602, 0.2229, 0.5044], ["Mg", "1a", 0, 0, 0.2978], ["Si", "1b", "1/3", "2/3", 0.4116], ["Si", "1c", "2/3", "1/3", 0.919], ["Se", "1b", "1/3", "2/3", 0.7848], ["Se", "1c", "2/3", "1/3", 0.2916], ["Se", "3d", 0.0981, 0.2533, 0.543], ["Se", "3d", 0.1005, 0.5779, 0.2598], ["Se", "3d", 0.2521, 0.1523, 0.0576], ["Se", "3d", 0.5221, 0.1007, 0.7666]], "relaxed_in": "r²SCAN", "starting_structure": "a guess, made by putting other elements into another crystal's structure, and relaxing or resizing it with learned potentials"}, "ground_state": {"method": "r²SCAN", "program": "dft", "energy_above_hull_meV_per_atom": 20, "magnetic_order": "none"}, "notes_on_the_results": {"notes": ["Every transition is moved up by 0.46 eV, which makes the least direct gap 2.90 eV, as in HSE06. The band gap in HSE06 is 2.74 eV, and without phonons nothing is absorbed between the two.", "The transition across r²SCAN's least direct gap, at K, is weak: its Kane energy 2|p|²/m is 0.18 eV, as a mean over polarisations (0.27 across c and 0.00 along c). The first transition at that point whose mean Kane energy is 1 eV or more lies 0.69 eV higher.", "Some polarisation reaches 1 per μm at 2.99 eV, and at 3.09 eV all of them do, a spread of 0.10 eV. By axis, it is first reached at 2.99 eV across c and 3.09 eV along c.", "Up to 10 eV, the mean ε₂, smoothed by 0.1 eV, has a peak of 12 at 5.3 eV.", "Sunlight (AM1.5G) offers 3.6 mA/cm² above the band gap of 2.74 eV, of which a film 500 nm thick on a mirror, with no reflection at its front, absorbs 1.9 by direct transitions. With only the radiative loss of a perfect absorber with that gap, a film's efficiency would be 4.3%.", "Spin–orbit coupling, which is left out, narrows the least direct gap by 0.10 eV, and may move the onsets by as much."]}, "run_times": {"this_property": ["HSE06 single point with band energies (23 atoms, 24 k-points, bands at 3 k-points): 1.8 min on 16 vCPUs (AMD EPYC).", "r²SCAN single point with independent-particle optics (23 atoms, 36 k-points, 286 bands, k·p interpolation between the k-points): 3.2 min on 4 vCPUs (AMD EPYC).", "r²SCAN single point with independent-particle optics (23 atoms, 36 k-points, 1 k-point for the optics, 70 empty bands): 86 s on 4 vCPUs (AMD EPYC).", "Together these used 47 vCPU-minutes."]}}